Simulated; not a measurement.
{"formula": "Mn3Sn", "space_group": "P6_3/mmc", "property": "dilute substitutional solute", "of": {"solute": "Ni"}, "method": {"name": "r²SCAN supercell, relaxed in a fixed cell and corrected for its strain", "program": "dft", "known_error": "In pure non-magnetic metals, plain r²SCAN missed 22 measured heats of solution by 0.13 eV on average and up to 0.5, 32 changes of volume by 0.6 Å³ and up to 3.8, with transition metals' the worst, and 18 bindings with a vacancy by 0.07 eV and up to 0.2, and all three heats at saturation were 0.3 to 0.7 eV too high; no compound was checked; no magnet was checked in this functional."}, "notes": ["Those differ slightly, which adds to the error of any difference between the runs, and can by itself fail a check.", "One atom of Ni took the place of one of Mn or Sn in an antiferromagnetic supercell of 64 atoms that repeats every 10.9 Å, and the atoms were relaxed in the fixed cell. Each of six unlike sites was calculated.", "No site between the atoms was calculated. Each relaxation kept its starting symmetry, so a lower form with less would have been missed. Zero-point motion and the entropy of vibrations are left out.", "The values leave out spin–orbit coupling.", "The remaining notes are on the crystal's structure and ground state.", "A real form can lie above another if it is made at high pressure or temperature. DFT can also misrank two forms, as r²SCAN puts rutile above anatase, and hcp Co above bcc.", "r²SCAN can give a metal moments that are too large, or that the real one lacks, and can choose the wrong order.", "r²SCAN's large moments on Mn made several metals' volumes over 5% too large in our tests."], "caution": "The crystal's structure or ground state is in some doubt; see the notes after the results.", "structure": {"cell": {"a": 5.744, "c": 4.621}, "sites": [["Mn", "6h", 0.8381, 0.6762, 0.25], ["Sn", "2c", "1/3", "2/3", 0.25]], "relaxed_in": "r²SCAN", "starting_structure": "a measured one from the Crystallography Open Database"}, "values": {"replaces": "Mn", "heat_of_solution_from_its_element_eV": -0.28, "chemical_potential_of_the_replaced_atom_for_that_heat_from_its_element_eV": 0.0, "heat_of_solution_at_saturation_eV": 0.31, "change_of_volume_Å3_per_solute_atom": -5.2, "solute_moment_μB": 0.6}, "ground_state": {"method": "r²SCAN", "program": "dft", "energy_above_hull_meV_per_atom": 17, "magnetic_order": "antiferromagnetic"}, "notes_on_the_results": {"notes": ["Its heat of solution on Mn is −0.28 eV, counted from ferromagnetic fcc Ni (space group Fm-3m), so dissolving it gives off heat. That is for the growth of the host that favours the solute most, with a chemical potential, counted from the element at 0 K, of 0.00 eV for Mn, in equilibrium with solid Mn₃Sn₂ from the Materials Project. It would be −0.05 eV on Mn, −0.04 eV on Mn, 0.11 eV on Mn, 0.19 eV on Sn and 0.39 eV on Sn, in the growth that favours each. At saturation the heat on Mn is 0.31 eV, with chemical potentials, counted from the elements at 0 K, of −0.59 eV for Ni and 0.00 eV for Mn, in equilibrium with solid Mn₃Sn₂ from the Materials Project and solid Mn₃Ni₂ (structure by analogy). The higher that is, the less dissolves.", "Relaxing moves the nearest atoms: 8 Mn by 0.02 Å inwards on average; 4 Sn by 0.04 Å inwards on average. By the cell's stress and the host's bulk modulus, each atom of Ni would shrink the crystal by 5.2 Å³, or 32% of a mean atom's volume. The Ni has a moment of 0.60 μB. A real solute's may fluctuate or be screened, which this calculation can't show, and its size and heat depend on it.", "The remaining notes are on the crystal's structure and ground state.", "The crystal lies 17 meV per atom above another structure of this formula, one built by analogy with a form of Ni₃Sn, in space group Pm-3m.", "A non-collinear magnetic order, of which none was calculated, is likely to be lower.", "In its magnetic order, a distortion strains the crystal by up to 0.4% and shifts atoms by up to 0.04 Å, which is averaged out in the structure that is given."]}, "run_times": {"this_property": ["Choice of a supercell: 2 s on 16 vCPUs (Intel Xeon).", "r²SCAN single point, 16 runs (spin-polarised): from 65 s (16 atoms, 756 k-points) to 8.8 min (64 atoms, 189 k-points) on 16 vCPUs (AMD EPYC), summing to 59 min.", "r²SCAN relaxation in a fixed cell, 12 runs (64 atoms, 16 k-points, spin-polarised): from 98 s (4 steps) to 3.5 min (7 steps) on 16 vCPUs (AMD EPYC), summing to 28 min.", "r²SCAN single point, 5 runs (64 atoms, 16 k-points, spin-polarised): 5.7 to 8.0 min each on 16 vCPUs (AMD EPYC), summing to 32 min.", "Together these used 32 vCPU-hours.", "Its runs, timed or not, include those on the perfect crystal, but not any shared ones behind its elements' energies and its competing phases."]}}